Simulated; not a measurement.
{"formula": "In4AsP3", "space_group": "P-43m", "property": "point defect", "of": {"defect": "O on P's site"}, "method": {"name": "HSE06 supercell at one k-point, with the atoms relaxed from where r²SCAN+rVV10 left them after a search in PBEsol, and corrected for its size, with r²SCAN+rVV10's changes of energy in a larger supercell of 96 atoms", "program": "VASP 6.6.1, with our DFT code for the band gap and the permittivities, and pydefect 0.10.1 for the correction", "known_error": "Twenty donors' levels were 0.13 eV from measured ones on average, but the eight deeper than 0.1 eV were 0.3 off and the worst 1.2; those tests had no larger supercell and no relaxation in the hybrid."}, "notes": ["Charges from +3 to −3 were calculated, in a supercell of 48 atoms whose images lie 10.3 Å apart. There, at one mean-value k-point, away from Γ, VASP relaxed 22 defect structures with PBEsol, and then, with r²SCAN+rVV10, the best at each charge that the defect held. A relaxation stops, often at its first step in the second functional, once it is predicted to gain under 4 meV more in the first or 8 meV in the second, and that gain is counted. One that runs out of steps may have up to 50 meV left. The size correction (after Kumagai and Oba) uses a static permittivity of 13.1.", "Only the nearest neighbours are listed, so longer bonds may be left out."], "caution": "Some of these results are doubtful; see the notes after them.", "structure": {"cell": {"a": 5.934}, "sites": [["In", "4e", 0.2539, 0.2539, 0.2539], ["As", "1a", 0, 0, 0], ["P", "3c", 0, 0.5, 0.5]], "relaxed_in": "r²SCAN+rVV10", "starting_structure": "an ordered model of a disordered alloy, made by putting other elements into a structure from the Materials Project or the Crystallography Open Database and relaxing it with the learned potential PET-OMat"}, "values": {"host_band_gap_eV": 1.14, "stable_charges": [1, 0, -1], "transition_levels": [{"charges": "+1/0", "above_valence_band_eV": 1.08, "below_conduction_band_eV": 0.06}, {"charges": "0/-1", "above_valence_band_eV": 1.12, "below_conduction_band_eV": 0.02}]}, "ground_state": {"method": "r²SCAN+rVV10", "program": "our DFT code", "energy_above_hull_meV_per_atom": 4, "magnetic_order": "none"}, "notes_on_the_results": {"notes": ["VASP then relaxed the perfect cell and seven of the defect's structures in HSE06, on the same lattice but without dispersion forces. The perfect cell's atoms hardly moved. The valence-band top is the perfect cell's highest level, moved by r²SCAN's step from its k-point to the true top, and the gap of 1.1 eV is HSE06's by our DFT code.", "With r²SCAN+rVV10, VASP also relaxed the states that are stable or nearly so in a larger supercell, of 96 atoms whose images lie 14.5 Å apart, and corrected them likewise. That changed their energies by +0.02 eV at +1, −0.10 eV at 0 and −0.09 eV at −1. HSE06 wasn't run in that cell, and its energies at those charges are given the same changes.", "As the Fermi level rises through the gap, the defect's charge goes from +1 to 0, then −1. (+1/0) lies 1.08 eV above the valence-band top and 0.06 eV below the conduction-band bottom. (0/−1) lies 1.12 eV above the valence-band top and 0.02 eV below the conduction-band bottom.", "Counting from the valence-band top, the study from r²SCAN+rVV10's energies, in the same gap, has (+1/0) at 0.97 eV; (0/−1) at 1.06 eV.", "At a charge of +1, it has 4 In at 2.35 Å, where P had 4 In at 2.56 Å. At a charge of 0, with one unpaired electron and 47% of the atoms' spin on four In, it has 4 In at 2.30 Å, where P had 4 In at 2.56 Å. At a charge of −1, it has 4 In at 2.08 to 2.68 Å, where P had 4 In at 2.56 Å, and lies 0.7 Å off the site.", "The defect's own relaxation in HSE06 gained 0.02 eV at +3, 0.02 eV at +2, 0.01 eV at +1, 0.01 eV at 0, 0.05 eV at −1, 0.09 eV at −2 and 0.03 eV at −3.", "The charge 0 is stable by only 0.02 eV, which is within this method's error, so it may not be stable at all. The level (0/−1) lies so near the conduction-band bottom that the charge −1 may not be stable.", "The remaining notes are on the crystal's structure and ground state.", "At its size, the gap in r²SCAN+rVV10 is typically 20 to 40% too narrow, by our tests, and can be under half the real one."]}, "run_times": {"this_property": ["Our DFT code, r²SCAN single point, 2 runs (8 atoms): 5 s (54 k-points) and 9 s (256 k-points) on 4 vCPUs (AMD EPYC).", "Our DFT code, r²SCAN single point with band energies, 3 runs (8 atoms): from 7 s (108 k-points, bands at 3 k-points) to 14 s (108 k-points, bands at 51 k-points) on 4 vCPUs (AMD EPYC), summing to 28 s.", "Our DFT code, HSE06 single point (8 atoms, 5×5×5 k-mesh): 20 s on 16 vCPUs (AMD EPYC).", "Our DFT code, r²SCAN DFPT Γ-point phonons, permittivity and Born charges with their ground state (8 atoms, 108 k-points, 108-point k-mesh for the density and further k-points of its own for the field's response): 34 s on 16 vCPUs (AMD EPYC).", "pydefect, finite-size charge corrections, 33 runs: 2 to 3 s each on 4 vCPUs, summing to 83 s.", "Its runs, timed or not, include those on the perfect crystal, and the semilocal search for the defect's structures."]}}